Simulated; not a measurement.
{"formula": "Ca2Bi3", "space_group": "Pnna", "property": "electric field gradients and quadrupole couplings", "method": {"name": "r²SCAN+rVV10", "program": "dft", "known_error": "In our tests on 74 crystals, 83 quadrupole couplings of various elements lay typically 10% from the measured ones, and within 25% four times in five, though small ones can be far off."}, "notes": ["The gradients are for atoms at rest. Vzz is the tensor's principal value of largest size. A coupling is the size of eQVzz/h, for the isotope's tabulated quadrupole moment Q (Stone, IAEA, INDC(NDS)-0833, 2021, and for Bi arXiv:2503.19488). A site's number counts its element's sites in the structure's order. The gradients are calculated with harder PAW data than usual, which can change the gradients at elements other than Bi by about a tenth.", "Spin–orbit coupling is left out, which can move the gradients at and beside Bi. In our tests it moved some heavy elements' by next to nothing, and Bi's in Bi₂Se₃ by over half."], "caution": "Some of these results are doubtful; see the notes after them.", "structure": {"cell": {"a": 14.968, "b": 6.637, "c": 6.411}, "sites": [["Ca", "4c", 0.25, 0, 0.0639], ["Ca", "4d", 0.5009, 0.25, 0.25], ["Bi", "4d", 0.0702, 0.25, 0.25], ["Bi", "8e", 0.1518, 0.5686, 0.9195]], "relaxed_in": "r²SCAN+rVV10", "starting_structure": "a guess, made by putting other elements into another crystal's structure, and relaxing or resizing it with learned potentials"}, "values": {"sites": {"Ca1": {"Vzz_1e21_V_per_m2": -0.45, "asymmetry": 1.0, "isotope": "43Ca", "quadrupole_coupling_size_MHz": 0.443, "highest_NQR_line_MHz": 0.085}, "Ca2": {"Vzz_1e21_V_per_m2": 0.74, "asymmetry": 0.92, "isotope": "43Ca", "quadrupole_coupling_size_MHz": 0.725, "highest_NQR_line_MHz": 0.141}, "Bi1": {"Vzz_1e21_V_per_m2": 74.4, "asymmetry": 0.83, "Vzz_axis": "at 22° to its shortest bond (to Bi)", "isotope": "209Bi", "quadrupole_coupling_size_MHz": 760, "highest_NQR_line_MHz": 119}, "Bi2": {"Vzz_1e21_V_per_m2": -96.0, "asymmetry": 0.45, "Vzz_axis": "at 88° to its shortest bond (to Bi)", "isotope": "209Bi", "quadrupole_coupling_size_MHz": 979, "highest_NQR_line_MHz": 160}}}, "ground_state": {"method": "r²SCAN+rVV10", "program": "dft", "energy_above_hull_meV_per_atom": 8, "magnetic_order": "none"}, "notes_on_the_results": {"notes": ["By Löwdin's projections, Bi1's p orbital along the axis of Vzz holds 0.99 electrons, and the two across it 1.39 each on average; Bi2's p orbital along the axis of Vzz holds 1.51 electrons, and the two across it 1.01 each on average. These counts move charge from anions to cations, so they compare only between sites with like neighbours, and to about 0.03 electron. In our tests such counts followed large changes of a gradient, but not always those of about 10%.", "At Ca1 and Ca2, a coarser mesh of k-points may change the gradient by up to a quarter, or by 0.04 × 10²¹ V/m² where it is small.", "Where the asymmetry is near 1, Vzz's sign and axis say little."]}, "run_times": {"this_property": ["r²SCAN+rVV10 single point with electric field gradients, 2 runs (20 atoms, 800 eV cutoff): 45 s (168 k-points) and 91 s (294 k-points) on 16 vCPUs (AMD EPYC).", "r²SCAN+rVV10 single point (20 atoms, 168 k-points): 28 s on 16 vCPUs (AMD EPYC).", "Together these used 44 vCPU-minutes."]}}